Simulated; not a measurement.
{"formula": "YScO2Se", "space_group": "P2_1/m", "property": "point defect", "of": {"defect": "Mg on Y's site"}, "method": {"name": "r²SCAN supercell at one k-point, searched from several starting structures in PBEsol, corrected for its size, and set against HSE06's band edges", "program": "VASP 6.6.1, with our DFT code for the band edges and the permittivity, and pydefect 0.10.1 for the correction", "known_error": "Twenty-four acceptors' levels were 0.26 eV from measured ones on average, and mostly too deep, and localised holes were up to 0.8 eV too deep; formation energies were 0.5 eV off for Schottky and Frenkel pairs, nearly all in halides, and a like calculation of neutral oxygen vacancies was 0.8 eV off."}, "notes": ["Charges from +1 to −1 were calculated, in a supercell of 60 atoms whose images lie 10.1 Å apart. There, at one mean-value k-point, away from Γ, VASP relaxed ten defect structures with PBEsol, and then, with r²SCAN, the best at each charge that the defect held. A relaxation stops, often at its first step in the second functional, once it is predicted to gain under 4 meV more in the first or 8 meV in the second, and that gain is counted. One that runs out of steps may have up to 50 meV left. The size correction (after Kumagai and Oba) uses a static permittivity of 11 to 21 by axis.", "The remaining notes are on the crystal's structure and ground state.", "The gap in r²SCAN is typically 20 to 30% too narrow, by our tests."], "caution": "Some of these results are doubtful; see the notes after them.", "values": {"host_band_gap_eV": 3.25, "stable_charges": [0, -1], "further_charges_may_be_stable": true, "transition_levels": [{"charges": "0/-1", "above_valence_band_eV": 0.53, "below_conduction_band_eV": 2.72, "kind": "hole localised at the defect"}], "formation_energy_with_fermi_level_at_valence_band_top_eV": {"0": 1.42, "-1": 1.94}, "formation_energy_with_fermi_level_in_mid_gap_eV": 0.32, "growth_for_these_energies": {"favours_the_defect": "most", "chemical_potentials_from_elements_at_0_K_eV": {"Mg": -2.93, "Y": -5.46}, "in_equilibrium_with": ["solid Y₂Se₃ from the Materials Project", "solid Y₂O₂Se from the Materials Project", "solid MgSe₂ from the Materials Project", "solid Y₄MgO₄Se₃ from our own calculations"]}, "unpaired_electrons": {"0": 1, "-1": 0}, "capture_of_a_carrier": {"charge_before": 0, "captures": "electron", "zero_phonon_line_eV": 2.72, "relaxation_energy_eV": 0.65, "mean_phonon_energy_meV": 28, "huang_rhys_factor": 23.2, "classical_barrier_to_nonradiative_capture_eV": 1.63, "emission_peak_if_radiative_eV": 2.07, "emission_width_at_300_K_eV": 0.45}}, "structure": {"cell": {"a": 6.378, "b": 3.935, "c": 7.322, "beta": 110.66}, "sites": [["Y", "2e", 0.1879, 0.25, 0.4343], ["Sc", "2e", 0.1562, 0.25, 0.9269], ["O", "2e", 0.9691, 0.25, 0.1038], ["O", "2e", 0.9861, 0.25, 0.6333], ["Se", "2e", 0.5328, 0.25, 0.2551]], "relaxed_in": "r²SCAN", "starting_structure": "a calculated one from the Alexandria database"}, "ground_state": {"method": "r²SCAN", "program": "our DFT code", "energy_above_hull_meV_per_atom": 5, "magnetic_order": "none"}, "notes_on_the_results": {"notes": ["Aligned by the mean electrostatic potential, HSE06's valence-band top lies 0.29 eV below r²SCAN's, and its conduction-band bottom 0.25 eV above r²SCAN's, whose gap is 2.70 eV with the supercell's settings. Unless it is said below, a deep level stays put while those edges move, so its depth changes by that edge's shift.", "At the level (0/−1) the hole is localised on a pair of Se that were 3.89 Å apart. Its energy is taken from the orbital that it empties, in the distorted cell with that orbital filled, since r²SCAN would spread it out, and moves with the valence-band top from r²SCAN to HSE06. It isn't known whether the defect can turn positive, since no starting structure put a second hole into the first one's distortion.", "At a charge of −1, it has 4 O at 2.05 to 2.19 Å and 1 Se at 2.82 Å, where Y had 4 O at 2.23 to 2.33 Å and 3 Se at 2.93 to 3.06 Å (of which 2 Se are now 3.39 Å away), and lies 0.3 Å off the site. At a charge of 0 the defect has the localised hole. It is shared by two Se, which close from 3.89 to 3.33 Å and hold 42% and 28% of its orbital.", "These energies put the crystal 5 meV per atom above its competing phases of other formulas, which is within the functional's error, so it is taken as level with them, which narrows the chemical potentials' range or fixes them.", "At a charge of 0 the defect can capture an electron from the conduction-band bottom, which frees 2.72 eV. The atoms then move, by 4.5 amu^½ Å in mass-weighted distance, and give 0.65 eV to phonons, so the emission peaks at 2.07 eV. Of that relaxation, 0.23 eV is the correction for the cell's size, mostly for the ions' polarisation beyond it. The motion and its forces are only those within the cell. By the forces that set off that motion, the phonons' mean energy is 28 meV, and so the Huang–Rhys factor is 23. That makes the band 0.32 eV wide at half its height in the cold, and 0.45 eV at 300 K. The two states' parabolas cross 1.6 eV up, which is the classical barrier to capture without light. Any error in HSE06's gap passes into these energies. Stiff modes rule the phonons' mean energy, so the Huang–Rhys factor is a lower bound. In our tests in GaN, this method's emission peaks were 0.15 to 0.9 eV too low.", "With the Fermi level at the valence-band top, the formation energy is 5.12 eV at a charge of +1. By these runs that charge is never stable, and in a larger cell the defect may not keep it.", "O₂ is taken as no richer than at 1000 K and 1 bar, and all else is at 0 K. With the Fermi level less than 1.30 eV below the conduction-band bottom its energy is below zero, so it would form until it had pushed the Fermi level back.", "Only the nearest neighbours are listed, so longer bonds may be left out. HSE06 often makes so wide a gap too narrow, by a few tenths of an eV or, in the widest, by over 2 eV, so levels may lie further from one edge or both than is given, and one just inside the true gap may be missed. The edges' error also passes into the formation energies of charged states, and of those with a shallow or localised carrier."]}, "run_times": {"this_property": ["Our DFT code, r²SCAN single point (10 atoms, 54 k-points): 9 s on 4 vCPUs (AMD EPYC).", "Our DFT code, HSE06 single point with band energies (10 atoms, 54 k-points, bands at 3 k-points): 46 s on 16 vCPUs (AMD EPYC).", "Our DFT code, r²SCAN single point with band energies (10 atoms, 120 k-points, bands at 4 k-points): 12 s on 4 vCPUs (AMD EPYC).", "Our DFT code, r²SCAN DFPT Γ-point phonons, permittivity and Born charges with their ground state (10 atoms, 54 k-points, further k-points of its own for the field's response): 26 s on 16 vCPUs (AMD EPYC).", "pydefect, finite-size charge corrections, 16 runs: 2 to 4 s each on 4 vCPUs (AMD EPYC), summing to 41 s.", "Its runs, timed or not, include those on the perfect crystal, and any on an element, but not those behind its hull of competing phases."]}}